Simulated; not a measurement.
{"formula": "DyNiSb2", "space_group": "P4/nmm", "property": "shifts of the vibrations at Γ with pressure", "method": {"name": "harmonic modes at Γ, from force constants by perturbation theory in r²SCAN, in cells with 2% less and more volume, with the shape and atoms relaxed", "program": "Our DFT code, with our own scripts for the modes and their slopes", "known_error": "In our only test on a metal, Sb, the slope was nearly twice the measured one, while in 14 insulators without moments, half of 62 measured slopes, all under 10 cm⁻¹ per GPa, were met within 0.4."}, "notes": ["A Grüneisen parameter is −d ln ν/d ln V, and a slope is that times the frequency over the bulk modulus, both at zero pressure and 0 K.", "A line whose frequency is imaginary or zero is given no shift.", "In our tests, two codes' Grüneisen parameters differed by up to 0.15 for lines above 170 cm⁻¹, and mostly by up to 0.4 for those from 90 to 150, and none under 90 was compared. For a line near 90 cm⁻¹ that pressure softens fast, they were −5.9 and −4.4.", "A negative frequency is an imaginary one.", "The k-points can move a metal's low modes far: in our tests a denser mesh raised one by half in one metal, and made a large imaginary one real in another.", "Wavevectors q are in the reciprocal axes of the conventional cell.", "Our tests of these vibrations against measurement had no crystal with a partly filled 4f shell in the core.", "The values leave out spin–orbit coupling.", "The remaining notes are on the crystal's structure and ground state.", "Dy is calculated as trivalent, with its 4f electrons held in the core, so their moment and levels are left out. Its PAW file is pslibrary's, regenerated with an added f projector that was set by agreement with VASP.", "The ground state's values with spin–orbit coupling are our DFT code's without it, plus the changes that VASP finds in r²SCAN, since our DFT code can't add it with our PAW files that hold 4f electrons in the core."], "caution": "Some of these results are doubtful; see the notes after them.", "values": {"highest_mode_slope_cm-1_per_GPa": null, "highest_mode_gruneisen_parameter": null, "least_gruneisen_parameter_of_modes_from_50_cm-1": null, "modes": [{"frequency_cm-1": -23, "symmetry": "Eg", "allowed_in": "Raman", "gruneisen_parameter": null, "slope_cm-1_per_GPa": null, "kinetic_energy_and_motion": "Sb 47%, Ni 44%"}, {"frequency_cm-1": 61, "symmetry": "Eu", "allowed_in": "infrared", "gruneisen_parameter": null, "slope_cm-1_per_GPa": null, "kinetic_energy_and_motion": "Sb 86%"}, {"frequency_cm-1": 80, "symmetry": "Eg", "allowed_in": "Raman", "gruneisen_parameter": null, "slope_cm-1_per_GPa": null, "kinetic_energy_and_motion": "Dy 83%"}, {"frequency_cm-1": 95, "symmetry": "A1g", "allowed_in": "Raman", "gruneisen_parameter": null, "slope_cm-1_per_GPa": null, "kinetic_energy_and_motion": "Dy 99%"}, {"frequency_cm-1": 95, "symmetry": "A2u", "allowed_in": "infrared", "gruneisen_parameter": null, "slope_cm-1_per_GPa": null, "kinetic_energy_and_motion": "Sb 69%, Ni 16%, Dy 15%"}, {"frequency_cm-1": 109, "symmetry": "B1g", "allowed_in": "Raman", "gruneisen_parameter": null, "slope_cm-1_per_GPa": null, "kinetic_energy_and_motion": "Sb 100%"}, {"frequency_cm-1": 110, "symmetry": "Eu", "allowed_in": "infrared", "gruneisen_parameter": null, "slope_cm-1_per_GPa": null, "kinetic_energy_and_motion": "Dy 57%, Ni 24%, Sb 18%"}, {"frequency_cm-1": 121, "symmetry": "Eg", "allowed_in": "Raman", "gruneisen_parameter": null, "slope_cm-1_per_GPa": null, "kinetic_energy_and_motion": "Sb 94%"}, {"frequency_cm-1": 126, "symmetry": "A2u", "allowed_in": "infrared", "gruneisen_parameter": null, "slope_cm-1_per_GPa": null, "kinetic_energy_and_motion": "Sb 50%, Dy 50%"}, {"frequency_cm-1": 138, "symmetry": "A1g", "allowed_in": "Raman", "gruneisen_parameter": null, "slope_cm-1_per_GPa": null, "kinetic_energy_and_motion": "Sb 99%"}, {"frequency_cm-1": 155, "symmetry": "B1g", "allowed_in": "Raman", "gruneisen_parameter": null, "slope_cm-1_per_GPa": null, "kinetic_energy_and_motion": "Ni 100%; stretches Ni–Sb"}, {"frequency_cm-1": 183, "symmetry": "A2u", "allowed_in": "infrared", "gruneisen_parameter": null, "slope_cm-1_per_GPa": null, "kinetic_energy_and_motion": "Ni 71%, Sb 28%; stretches Ni–Sb"}, {"frequency_cm-1": 205, "symmetry": "Eu", "allowed_in": "infrared", "gruneisen_parameter": null, "slope_cm-1_per_GPa": null, "kinetic_energy_and_motion": "Ni 55%, Sb 43%; stretches Ni–Sb"}, {"frequency_cm-1": 210, "symmetry": "Eg", "allowed_in": "Raman", "gruneisen_parameter": null, "slope_cm-1_per_GPa": null, "kinetic_energy_and_motion": "Sb 52%, Ni 46%; stretches Ni–Sb"}], "bulk_modulus_GPa": 80, "percent_change_of_axes_for_1_percent_of_volume": {"a": 0.29, "c": 0.42}}, "structure": {"origin_choice": 2, "cell": {"a": 4.331, "c": 9.403}, "sites": [["Dy", "2c", 0.25, 0.25, 0.2384], ["Ni", "2a", 0.75, 0.25, 0], ["Sb", "2b", 0.75, 0.25, 0.5], ["Sb", "2c", 0.25, 0.25, 0.8616]], "relaxed_in": "r²SCAN", "starting_structure": "a calculated one from the Materials Project"}, "ground_state": {"method": "r²SCAN", "program": "our DFT code", "energy_above_hull_meV_per_atom": 62, "magnetic_order_without_4f_moments": "none"}, "notes_on_the_results": {"notes": ["If it's really a metal, free electrons largely hide the infrared lines.", "An imaginary frequency means that in r²SCAN the crystal would distort along that vibration. Moving the atoms along the vibration at 23i cm⁻¹ would lower the space group to C2/m or P2_1/m, or further, depending on how its components are combined.", "No shift counts as a value, since the structure is unstable as calculated.", "Its harmonic spectrum, by frozen waves, has a mode of 42i cm⁻¹ at q = (1/4, 1/4, 1/4), so the crystal may distort at 0 K, and all of this is for the undistorted structure."]}, "run_times": {"this_property": ["Our DFT code, r²SCAN relaxation in a fixed cell, 5 runs (8 atoms, 486 k-points): from 10 s to 20 s (both of those: 2 steps) on 16 vCPUs, summing to 77 s.", "Our DFT code, r²SCAN DFPT Γ-point phonons with their ground state, 3 runs (8 atoms, 486 k-points): 6.7 to 9.6 min each on 16 vCPUs (Intel Xeon), summing to 24 min.", "Together these used 6.7 vCPU-hours."]}}